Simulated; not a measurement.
{"material": "AlN with La on 4.17% of the cation sites, stress-free", "wanted": "its permittivity, stiffness and piezoelectric constants", "series": ["AlN with 2 X on cation sites, in a cell of 48 formula units, stress-free: the element X changes", "Wurtzites with 2 La on cation sites, in a cell of 48 formula units, stress-free: the host changes", "AlN with n La on cation sites, in a cell of 48 formula units, stress-free: the number n changes"], "method": "Plane-wave PAW DFT in our DFT code, at 0 K, in a neutral periodic cell of 48 formula units, Al46La2N48, with a smooth cutoff centred at 570 eV (510 in HSE06). Structures were searched with the learned potential PET-MAD, and relaxed on the forces of r²SCAN+rVV10. The cations are in one fixed quasi-random arrangement. The cell's a and c are relaxed, and it keeps its hexagonal shape. Values in r²SCAN, PBEsol, LDA and HSE06 are each relaxed again in that functional, on its own lattice. Gaps are between the last filled and the first empty level on four k-points that include Γ, after a search for lower electronic states. Optical permittivities and Born charges are by perturbation theory, on k-points that our DFT code refines. The ions' harmonic response, the stiffness and the Berry phases are by finite differences on the k-point (¼, ¼, ¼), and in HSE06 on those four points.", "definitions": "Permittivities are relative and at fixed strain, stiffnesses are at fixed field, and piezoelectric constants are the proper ones. All are those of one domain, with no part from moving walls, hopping defects or a change of phase. Axis 3 is c, from a cation to the anion that it bonds along c, and the tensors are averaged about it. d33f = e33/C33 and e31f = e31 − e33·C13/C33 are a clamped film's, kt² = e33²/(e33² + ε₀·ε33·C33), and the sound speed is the longitudinal one at open circuit. The effective polar frequency is that at which one vibration with all the Born charges' strength would give the ions' part of the permittivity. The shifts are means along axis 3, for a field or a strain along it, and linearity is tested only there. Coordinations are Hoppe's effective ones.", "known_errors": ["Mean errors of r²SCAN+rVV10 against measurements at room temperature, with marks that were set beforehand: undoped wurtzites' stiffness, 5% on 15 values (mark 10%); undoped wurtzites' piezoelectric constants, 17% on 6 values (mark 20%); undoped wurtzites' static permittivity, 8% on 5 values (mark 15%); AlScN's stiffness, 5% on 14 values (mark 10%) and 8% on 6 changes with doping (mark 50%); AlScN's piezoelectric constants e, 10% on 11 values (mark 20%) and 22% on 2 changes with doping (mark 50%); AlScN's piezoelectric constants d, 13% on 7 values (mark 30%); d33 in wurtzite alloys other than AlScN, 57% on 4 values (mark 30%), which misses; their gain in d33, 37% on 6 changes with doping (mark 50%); AlN alloys' coupling, 36% on 7 values (mark 30%) and 65% on 2 changes with doping (mark 50%), which misses; AlN alloys' sound speed, 6% on 5 values (mark 7%) and 20% on 3 changes with doping (mark 50%); AlN alloys' static permittivity, 19% on 8 values (mark 20%); wurtzites' optical permittivity, 12% on 11 values (mark 10%) and 37% on 5 changes with doping (mark 50%), which misses.", "For AlN and its alloys alone, the sizes were off by these amounts: static permittivity −35 to +15% (9 values); constants e −13 to +24% (14 values); constants d −22 to +28% (9 values); coupling −4 to +94% (7 values); stiffness −16 to +14% (19 values); optical permittivity −6 to −3% (3 values).", "Most alloys' measured values are films' or resonators', and laboratories differ by up to about half, so that error may not all be the method's. Strained films, GaN's piezoelectric constants and hosts other than AlN, GaN and ZnO weren't checked against measurements.", "Against denser k-meshes, in three alloys, the semilocal permittivities, stiffnesses and e33 moved by 0.2% at most, and the shears' e by under 2%.", "In 8 polar cells VASP, along our DFT code's patterns of shifts, differed on average by 12.6% in the ions' part of ε33, 1.2% in e33 and 0.3% in C33.", "In 12 nitride alloys, the standard deviation between two or three quasi-random arrangements was 0 to 8% in e33, 1 to 12% in d33f and 0 to 5% in ε33."], "phases": {"wurtzite": {"static_permittivity_33": {"r²SCAN+rVV10": 10.32, "r²SCAN": 10.34, "PBEsol": 11.02, "LDA": 10.77, "HSE06": 10.21}, "static_permittivity_11": {"r²SCAN+rVV10": 8.63, "r²SCAN": 8.64, "PBEsol": 9.18, "LDA": 8.99, "HSE06": 8.53}, "optical_permittivity_33": {"r²SCAN+rVV10": 4.6, "r²SCAN": 4.59, "PBEsol": 5.03, "LDA": 4.93, "HSE06": 4.5}, "optical_permittivity_11": {"r²SCAN+rVV10": 4.44, "r²SCAN": 4.42, "PBEsol": 4.83, "LDA": 4.74, "HSE06": 4.34}, "e33_C_per_m2": {"r²SCAN+rVV10": 1.55, "r²SCAN": 1.5, "PBEsol": 1.64, "LDA": 1.71, "HSE06": 1.56}, "e31_C_per_m2": {"r²SCAN+rVV10": -0.58, "r²SCAN": -0.56, "PBEsol": -0.62, "LDA": -0.65, "HSE06": -0.59}, "e15_C_per_m2": {"r²SCAN+rVV10": -0.42, "r²SCAN": -0.4, "PBEsol": -0.45, "LDA": -0.47, "HSE06": -0.42}, "d33_pm_per_V": {"r²SCAN+rVV10": 5.7, "r²SCAN": 5.5, "PBEsol": 6.8, "LDA": 6.8, "HSE06": 5.9}, "d31_pm_per_V": {"r²SCAN+rVV10": -2.4, "r²SCAN": -2.3, "PBEsol": -2.8, "LDA": -2.8, "HSE06": -2.4}, "d15_pm_per_V": {"r²SCAN+rVV10": -3.9, "r²SCAN": -3.7, "PBEsol": -4.5, "LDA": -4.6, "HSE06": -3.8}, "d33f_pm_per_V": {"r²SCAN+rVV10": 4.33, "r²SCAN": 4.19, "PBEsol": 4.95, "LDA": 4.95, "HSE06": 4.38}, "e31f_C_per_m2": {"r²SCAN+rVV10": -1.05, "r²SCAN": -1.0, "PBEsol": -1.15, "LDA": -1.21, "HSE06": -1.07}, "thickness_coupling_kt2_percent": {"r²SCAN+rVV10": 6.9, "r²SCAN": 6.4, "PBEsol": 7.7, "LDA": 8.1, "HSE06": 7.0}, "C33_GPa": {"r²SCAN+rVV10": 359, "r²SCAN": 358, "PBEsol": 330, "LDA": 346, "HSE06": 356}, "C11_GPa": {"r²SCAN+rVV10": 370, "r²SCAN": 369, "PBEsol": 343, "LDA": 359, "HSE06": 370}, "C12_GPa": {"r²SCAN+rVV10": 138, "r²SCAN": 135, "PBEsol": 133, "LDA": 141, "HSE06": 138}, "C13_GPa": {"r²SCAN+rVV10": 108, "r²SCAN": 106, "PBEsol": 107, "LDA": 113, "HSE06": 110}, "C44_GPa": {"r²SCAN+rVV10": 108, "r²SCAN": 109, "PBEsol": 98, "LDA": 102, "HSE06": 109}, "sound_speed_along_c_km_per_s": {"r²SCAN+rVV10": 10.44, "r²SCAN": 10.43, "PBEsol": 10.1, "LDA": 10.23, "HSE06": 10.41}, "gap_eV": {"r²SCAN+rVV10": 3.96, "r²SCAN": 3.98, "PBEsol": 3.27, "LDA": 3.46, "HSE06": 4.79}, "lattice_constants_A": {"r²SCAN+rVV10": [3.138, 5.03], "r²SCAN": [3.142, 5.037], "PBEsol": [3.147, 5.037], "LDA": [3.122, 4.998], "HSE06": [3.14, 5.024]}, "what_explains_them_in_r²SCAN+rVV10": {"c_over_a": 1.603, "mean_u": 0.3818, "least_and_most_buckling_of_a_column_A": [0.34, 0.66], "volume_per_cation_site_A3": 21.45, "density_g_per_cm3": 3.533, "by_element": {"Al": {"coordination": 4.0, "bond_A": 1.897, "bader_charge_e": 2.5, "born_charge_11_33_e": [2.55, 2.7], "shift_against_N_pm_per_MV_per_cm": 0.24, "shift_against_N_pm_per_percent_of_strain": 0.93}, "La": {"coordination": 4.0, "bond_A": 2.299, "bader_charge_e": 1.8, "born_charge_11_33_e": [3.83, 3.9], "shift_against_N_pm_per_MV_per_cm": 0.27, "shift_against_N_pm_per_percent_of_strain": 1.86}, "N": {"coordination": 3.9, "bond_A": 1.898, "bader_charge_e": -2.47, "born_charge_11_33_e": [-2.61, -2.75]}}, "largest_shear_stress_that_the_held_shape_leaves_GPa": 0.2, "effective_polar_frequency_11_33_per_cm": [629, 569], "ions'_part_of_the_permittivity_33": {"linear": 5.72, "between fields of ±1 MV/cm": 5.72}, "with_the_ions_clamped": {"e33_C_per_m2": -0.49, "C33_GPa": 452}, "ions'_part_of_e33_C_per_m2": {"linear": 2.04, "between strains of ±0.5%": 2.04}}}}, "changes": {"from": "AlN, stress-free", "the wurtzite phase's static permittivity along c": {"r²SCAN+rVV10": 1.17, "r²SCAN": 1.17, "PBEsol": 1.23, "LDA": 1.24, "HSE06": 1.06, "methods_agree_on_the_sign": "yes"}, "the wurtzite phase's e33, in C/m²": {"r²SCAN+rVV10": 0.04, "r²SCAN": 0.04, "PBEsol": 0.05, "LDA": 0.07, "HSE06": 0.03, "methods_agree_on_the_sign": "yes"}, "the wurtzite phase's d33 with its plane clamped, in pm/V": {"r²SCAN+rVV10": 0.41, "r²SCAN": 0.38, "PBEsol": 0.47, "LDA": 0.52, "HSE06": 0.36, "methods_agree_on_the_sign": "yes"}, "the wurtzite phase's thickness coupling kt², in %": {"r²SCAN+rVV10": 0.1, "r²SCAN": 0.0, "PBEsol": 0.1, "LDA": 0.2, "HSE06": -0.1, "methods_agree_on_the_sign": "too close to tell"}, "the wurtzite phase's C33, in GPa": {"r²SCAN+rVV10": -25, "r²SCAN": -26, "PBEsol": -24, "LDA": -25, "HSE06": -25, "methods_agree_on_the_sign": "yes"}}, "r²SCAN+rVV10_structure_of_the_wurtzite_phase": {"cell_A": [[9.415, 0.0, 0.0], [0.0, 10.872, 0.0], [0.0, 0.0, 10.06]], "fractional_positions": {"Al": "0.9989 0.0022 0.0007; 0.1635 0.2533 0.9999; 0.0030 0.1679 0.2499; 0.1649 0.4201 0.2498; 0.9962 0.9978 0.4985; 0.1645 0.2605 0.4985; 0.0013 0.1664 0.7481; 0.1664 0.4180 0.7491; 0.9992 0.4997 0.9995; 0.1660 0.7463 0.0016; 0.0035 0.6682 0.2484; 0.1603 0.9130 0.2418; 0.9953 0.4997 0.4994; 0.1601 0.7444 0.4975; 0.0024 0.6651 0.7514; 0.1634 0.9143 0.7612; 0.3320 0.0014 0.9993; 0.5015 0.2508 0.0007; 0.3296 0.1757 0.2424; 0.4996 0.4096 0.2478; 0.5016 0.2589 0.4975; 0.3318 0.1703 0.7612; 0.4968 0.4146 0.7514; 0.3328 0.4996 0.9995; 0.4946 0.7501 0.9920; 0.3279 0.6682 0.2486; 0.4997 0.9180 0.2385; 0.3341 0.5016 0.4979; 0.5038 0.7453 0.5130; 0.3303 0.6659 0.7498; 0.5017 0.9184 0.7629; 0.6696 0.0020 0.0003; 0.8343 0.2482 0.9995; 0.6666 0.1650 0.2485; 0.8340 0.4078 0.2472; 0.6724 0.9950 0.4961; 0.8330 0.2468 0.4989; 0.6656 0.1662 0.7477; 0.8361 0.4125 0.7521; 0.6673 0.4933 0.9924; 0.8393 0.7539 0.9920; 0.8410 0.9227 0.2481; 0.6705 0.4941 0.5146; 0.8382 0.7517 0.5136; 0.6682 0.6655 0.7461; 0.8341 0.9200 0.7504", "La": "0.3365 0.0021 0.4977; 0.6665 0.6679 0.2570", "N": "0.0023 0.0067 0.1879; 0.1621 0.2562 0.1877; 0.0028 0.1662 0.4412; 0.1629 0.4247 0.4396; 0.0028 0.9999 0.6895; 0.1677 0.2510 0.6898; 0.0010 0.1670 0.9377; 0.1660 0.4181 0.9392; 0.9963 0.5008 0.1903; 0.1661 0.7461 0.1888; 0.9931 0.6631 0.4399; 0.1395 0.9011 0.4269; 0.9988 0.4993 0.6894; 0.1662 0.7509 0.6886; 0.0022 0.6641 0.9381; 0.1632 0.9137 0.9496; 0.3291 0.0051 0.1976; 0.5009 0.2459 0.1879; 0.3323 0.2017 0.4264; 0.5056 0.4240 0.4395; 0.3314 0.0010 0.7290; 0.4974 0.2484 0.6888; 0.3317 0.1710 0.9488; 0.4961 0.4150 0.9384; 0.3348 0.4999 0.1914; 0.4703 0.7614 0.1732; 0.3356 0.6689 0.4413; 0.5316 0.8936 0.4227; 0.3333 0.5000 0.6880; 0.4961 0.7536 0.7009; 0.3297 0.6640 0.9366; 0.5033 0.9194 0.9480; 0.6703 0.0000 0.1883; 0.8358 0.2436 0.1902; 0.6636 0.1642 0.4401; 0.8316 0.4131 0.4399; 0.6641 0.9990 0.6879; 0.8335 0.2474 0.6884; 0.6666 0.1675 0.9382; 0.8374 0.4131 0.9390; 0.6672 0.4703 0.1764; 0.8619 0.7666 0.1763; 0.6726 0.6614 0.4902; 0.8351 0.9142 0.4401; 0.6672 0.4929 0.7022; 0.8387 0.7531 0.7011; 0.6677 0.6658 0.9444; 0.8339 0.9214 0.9371"}}, "run_times": ["one phase's search with PET-MAD, and its r²SCAN+rVV10 relaxations in our DFT code (96 atoms): 162 s on 4 vCPUs (AMD EPYC).", "one phase's search with PET-MAD, and its r²SCAN+rVV10 relaxations in our DFT code (96 atoms): 118 s on 8 vCPUs (AMD EPYC).", "r²SCAN+rVV10 relaxations and responses to fields and strains, for 1 phase, in our DFT code (96 atoms): 724 s on 8 vCPUs (AMD EPYC).", "the phases relaxed again in r²SCAN, in our DFT code, with steps from PET-MAD (96 atoms): 46 s on 4 vCPUs (AMD EPYC).", "r²SCAN relaxations and responses to fields and strains, for 1 phase, in our DFT code (96 atoms): 495 s on 8 vCPUs (AMD EPYC).", "the phases relaxed again in PBEsol, in our DFT code, with steps from PET-MAD (96 atoms): 33 s on 4 vCPUs (AMD EPYC).", "PBEsol relaxations and responses to fields and strains, for 1 phase, in our DFT code (96 atoms): 441 s on 8 vCPUs (AMD EPYC).", "the phases relaxed again in LDA, in our DFT code, with steps from PET-MAD (96 atoms): 36 s on 4 vCPUs (AMD EPYC).", "LDA relaxations and responses to fields and strains, for 1 phase, in our DFT code (96 atoms): 299 s on 8 vCPUs (AMD EPYC).", "HSE06 relaxations and responses to fields and strains, for 1 phase, in our DFT code (96 atoms): 103 s on one H200."]}